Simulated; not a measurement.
{"formula": "Sr3Cu2In9", "space_group": "Immm", "property": "Bader charges", "method": {"name": "r²SCAN, with Bader's analysis of the density", "program": "our DFT code", "known_error": "In our tests on over 100 crystals, our DFT code's and VASP's mean charges of an element differed by 0.01 e in the median, and by about 0.3 e at most, in perchlorates, where our DFT code's match a calculation with all the electrons."}, "notes": ["Sites are numbered by element in the order of the structure's list, and are given only where an element's atoms differ by 0.05 e or more.", "A Bader charge is not an oxidation state: in a salt it's usually smaller, and in an alloy it also counts how the atoms share the space.", "Our own script averages the atoms' charges, and gives any maximum of the density on a bond between two like atoms of a non-metal or metalloid to those atoms.", "Electrons between the atoms, as in an electride, count as an atom's unless the density has a maximum there."], "values": {"mean_charges_e": {"Sr": 1.34, "Cu": -0.36, "In": -0.37}, "charges_of_unlike_sites_e": {"In1": -0.42, "In2": -0.27, "In3": -0.45}, "mean_basin_volumes_Å3": {"Sr": 20.5, "Cu": 19.8, "In": 28.6}}, "structure": {"cell": {"a": 4.736, "b": 11.131, "c": 13.618}, "sites": [["Sr", "2a", 0, 0, 0], ["Sr", "4i", 0, 0, 0.314], ["Cu", "4h", 0, 0.2214, 0.5], ["In", "2d", 0.5, 0, 0.5], ["In", "8l", 0, 0.2815, 0.127], ["In", "8l", 0, 0.3672, 0.3409]], "relaxed_in": "r²SCAN", "starting_structure": "a calculated one from the Alexandria database"}, "ground_state": {"method": "r²SCAN", "program": "our DFT code", "energy_above_hull_meV_per_atom": 59, "magnetic_order": "none"}, "run_times": {"this_property": ["Our DFT code, r²SCAN single point with Bader charges (14 atoms, 288 k-points): 18 s on 16 vCPUs (AMD EPYC)."]}}